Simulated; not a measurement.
{"formula": "Ca2YCu", "space_group": "P4mm", "property": "magnetic ground state among collinear orders", "method": {"name": "r²SCAN", "program": "dft", "known_error": "On metals with no moment on V to Ni or in an f shell in our tests, it told rightly whether a magnet has a net moment or is an antiferromagnet in 4 of 7, gave moments to 7 of 18 that have no magnetic order, and made weak magnets' moments several times too large. Its competing phases and elements may have used any of our builds. Put on one zero, their energies agreed within 0.13 meV per atom in nine of ten, but about one magnetic run in fifty ended in another state."}, "notes": ["The moments are spins alone, and a site's is that within a sphere whose radius is about 0.4 of its atom's shortest bond.", "A label such as Ca1 counts that element's sites, in the structure's order.", "The polarisation is averaged over about 0.1 eV.", "r²SCAN can give a metal moments that are too large, or that the real one lacks, and can choose the wrong order."], "caution": "Some of these results are doubtful; see the notes after them.", "structure": {"cell": {"a": 3.587, "c": 9.479}, "sites": [["Ca", "1a", 0, 0, 0], ["Ca", "1b", 0.5, 0.5, 0.3371], ["Y", "1a", 0, 0, 0.646], ["Cu", "1b", 0.5, 0.5, 0.7984]], "relaxed_in": "r²SCAN", "starting_structure": "a calculated one from the Alexandria database"}, "values": {"magnetic_order": "ferromagnetic", "kind_of_order_is_decided_in_this_method": false, "net_moment_μB_per_formula_unit": 0.53, "magnetisation_T": 0.051, "site_moments_μB": {"Ca1": 0.06, "Ca2": 0.05, "Y": 0.06}, "spin_polarisation_at_fermi_level_percent": 37, "list_of_orders": [{"order": "parallel spins", "energy_meV_per_magnetic_atom": 0}, {"order": "no moments", "energy_meV_per_magnetic_atom": 37}]}, "ground_state": {"method": "r²SCAN", "program": "dft", "energy_above_hull_meV_per_atom": 87}, "notes_on_the_results": {"notes": ["By their coarse meshes of k-points, the list's energies can be several meV off.", "The magnetic order is undecided, since no order with opposed spins was tried. The values are for parallel spins.", "This is the lowest state found from two collinear starts. The list's distances and energies, per Y, are from rougher runs with fewer k-points, on the structure relaxed from parallel spins. With the two compared states relaxed and with the full k-points, the best other state lies 24 meV per Y higher. Most of the moment lies outside the spheres of the atoms that count as magnetic, so these energies aren't couplings between those atoms' spins."]}}